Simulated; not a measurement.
{"formula": "PdAuAl", "space_group": "Cmcm", "property": "plasma frequency and Fermi velocity", "method": {"name": "r²SCAN", "program": "The DFT code and BoltzTraP2 26.3.1", "known_error": "In our tests on 28 metals, its plasma frequencies missed the measured ones by 13% in the median and were mostly too high, most of all in the magnets Fe and FeSn, at 1.7 and 2.6 times the measured."}, "notes": ["BoltzTraP2 interpolated the bands from 360 irreducible k-points. The sums over the Fermi surface are at 300 K, without spin–orbit coupling. The plasma frequency is Drude's, unscreened. All electrons are taken to have one mean free path λ, which isn't calculated. Correlations that make electrons heavier are left out."], "structure": {"cell": {"a": 4.338, "b": 9.723, "c": 4.356}, "sites": [["Pd", "4c", 0, 0.105, 0.25], ["Au", "4c", 0, 0.4038, 0.25], ["Al", "4c", 0, 0.7511, 0.25]], "relaxed_in": "r²SCAN", "starting_structure": "a calculated one from the Alexandria database"}, "values": {"plasma_frequency_eV": 7.53, "rms_fermi_velocity_1e5_m_per_s": 11.2, "resistivity_times_mean_free_path_1e-16_ohm_m2": 9.89, "lowest_plasma_frequency_eV": 6.78, "highest_plasma_frequency_eV": 8.05, "resistivity_times_mean_free_path_along_best_axis_1e-16_ohm_m2": 8.67, "resistivity_times_mean_free_path_along_worst_axis_1e-16_ohm_m2": 12.5}, "ground_state": {"method": "r²SCAN", "program": "dft", "energy_above_hull_meV_per_atom": 39, "magnetic_order": "none"}, "notes_on_the_results": {"notes": ["The plasma frequency is 8.05 eV along c, 7.71 along a and 6.78 along b, with a root mean square of 7.53. On their own k-mesh, these sums have 0.27 states per eV and atom at the Fermi level.", "The resistivity times λ is 8.67 × 10⁻¹⁶ Ω m² along c, 9.29 along a and 12.5 along b, with a harmonic mean of 9.89.", "The remaining notes are on the crystal's structure and ground state.", "The crystal lies 39 meV per atom above another structure of this formula, one built by analogy with a form of PdAuGa, in space group P-62m."]}, "run_times": {"this_property": ["r²SCAN single point with band energies, 2 runs (6 atoms, 480 k-points): 28 s (bands at 150 k-points) and 30 s (bands at 320 k-points) on 4 vCPUs (Intel Xeon).", "r²SCAN single point with band energies (6 atoms, 480 k-points, bands at 360 k-points): 7 s on 16 vCPUs (AMD EPYC).", "BoltzTraP2, band interpolation and Boltzmann transport, 2 runs (6 atoms, 4 bands): 9 s (150 irreducible k-points) and 9 s (360 irreducible k-points) on 4 vCPUs (AMD EPYC).", "Together these used 6.9 vCPU-minutes."]}}